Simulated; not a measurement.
{"formula": "CsAgPb2Cl6", "space_group": "P1", "property": "spin–orbit splittings at the band edges", "method": {"name": "r²SCAN with spin–orbit coupling", "program": "dft", "known_error": "In our tests on 11 semiconductors with no atom heavier than tellurium, r²SCAN's split-off energies were typically 5% under the measured ones (in Carrier and Wei, arXiv:cond-mat/0403409), while its gaps are usually too narrow, and its spin splittings have had only one test against measurement (Sakano et al., arXiv:1205.3005)."}, "notes": ["The bands, and so the gap, were made self-consistent with spin–orbit coupling, with no atom moved.", "Coordinates of k are in the reciprocal axes of the conventional cell.", "The remaining notes are on the crystal's structure and ground state.", "r²SCAN+rVV10 puts Cu's and Ag's filled d levels too high, so such a compound's gap is typically 1 to 2 eV too narrow, and can close.", "With spin–orbit coupling a gap in r²SCAN+rVV10 is usually too narrow, so it needn't be nearer the real one than the gap without."], "structure": {"cell": {"a": 7.443, "b": 7.199, "c": 7.643, "alpha": 64.84, "beta": 64.96, "gamma": 60.14}, "sites": [["Cs", "1a", 0, 0, 0], ["Ag", "1a", 0.466, 0.5513, 0.4246], ["Pb", "1a", 0.2025, 0.2475, 0.3062], ["Pb", "1a", 0.7143, 0.7484, 0.7741], ["Cl", "1a", 0.0409, 0.4734, 0.9706], ["Cl", "1a", 0.0722, 0.8716, 0.4807], ["Cl", "1a", 0.4064, 0.1564, 0.5971], ["Cl", "1a", 0.4658, 0.5042, 0.0914], ["Cl", "1a", 0.5427, 0.9395, 0.1055], ["Cl", "1a", 0.7671, 0.4641, 0.5648]], "relaxed_in": "r²SCAN+rVV10", "starting_structure": "a calculated one from the Alexandria database"}, "values": {"r²SCAN_gap_without_the_coupling_eV": 3.25, "r²SCAN_gap_with_the_coupling_eV": 2.28, "valence_top_at": "Γ", "conduction_bottom_at": "near k = (0.02, 0, 0.15)", "valence_spin_splitting_meV": 0, "valence_spin_splitting_coefficient_α_eV_Å": 0.07, "conduction_spin_splitting_meV": 420, "conduction_spin_splitting_coefficient_α_eV_Å": 1.7}, "ground_state": {"method": "r²SCAN+rVV10", "program": "dft", "energy_above_hull_meV_per_atom": 77, "magnetic_order": "none"}, "notes_on_the_results": {"notes": ["Without the coupling, neither edge is a threefold level that lies clear of the other bands, so no split-off energy is given.", "Spins at the valence edge: the band's two branches lie within 1 meV of each other. Near Γ they part by 2αk, with a linear coefficient α of 0.07 eV Å roughly along [1 3 −2], under 0.05 roughly along [1 −1 −1], and next to nothing at right angles to both. The spins mix Rashba's pattern with a radial one. Their component along any one axis makes up at most 74% of their squared length, with each direction of k weighted by its splitting squared. Rashba's pattern makes up 79% of the spins' squared length, with the same weights.", "Spins at the conduction edge: the band's two branches lie 419 meV apart. The edge lies 0.133 Å⁻¹ from Γ, where time reversal makes them meet, and 112 meV lower than the band there. Near Γ they part by 2αk, with a linear coefficient α of 1.71 eV Å roughly along [1 2 −3], 0.68 roughly along [3 −3 −1], and 0.27 at right angles to both. The spins point towards the point or away from it, in a radial pattern, one way where k lies roughly along [3 −2 0] and the other way where it lies across that. Their component along any one axis makes up at most 83% of their squared length, with each direction of k weighted by its splitting squared. Rashba's pattern makes up 2% of the spins' squared length, with the same weights."]}, "run_times": {"this_property": ["r²SCAN single point (10 atoms, 36 k-points): 22 s on 4 vCPUs (Intel Xeon).", "r²SCAN single point (10 atoms, 150 k-points): 14 s on 16 vCPUs (Intel Xeon).", "r²SCAN single point with band energies (10 atoms, 36 k-points, bands at 125 k-points): 14 s on 16 vCPUs (Intel Xeon).", "r²SCAN single point with band energies, 3 runs (10 atoms, 36 k-points): from 31 s (bands at 15 k-points) to 45 s (bands at 38 k-points) on 4 vCPUs (Intel Xeon), summing to 2.0 min.", "r²SCAN+SOC single point with band energies (10 atoms, 36 k-points, with a search for the band edges over many further k-points): 26 s on 16 vCPUs (AMD EPYC).", "Together these used 24 vCPU-minutes."]}}